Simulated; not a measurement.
{"formula": "K3Y3ZrS8", "space_group": "R-3m", "property": "relaxed structure and formation energy", "method": {"name": "r²SCAN+rVV10", "program": "dft"}, "notes": ["A learned potential took the relaxation's first steps, and DFT finished it. No distortion of lower symmetry was looked for, except any that an order of spins or orbitals brings, so the crystal may be unstable against one.", "The hull is built from a list of measured and predicted phases of these elements, in the same method. Most of those were relaxed by a learned potential and then loosely by DFT, which in a few left the potential's cell as it was.", "In our tests the cohesive energies of 22 transition metals missed by 0.4 eV per atom on average, and a compound carries its elements' errors in proportion.", "A label such as S1 counts that element's sites, in the structure's order.", "The formation energy is relative to bcc K, hcp Y (ferromagnetic in r²SCAN+rVV10, unlike the real metal; the moments lower that metal by about 40 meV per Y atom), ω-Zr (lower in r²SCAN+rVV10 than its usual form) and orthorhombic S₈.", "Our list of phases has no other structure of this formula, so none was compared.", "The gap in r²SCAN+rVV10 is typically 20 to 30% too narrow, by our tests."], "structure": {"cell": {"a": 7.884, "c": 22.132}, "sites": [["K", "9d", 0.5, 0, 0.5], ["Y", "9e", 0.5, 0, 0], ["Zr", "3a", 0, 0, 0], ["S", "6c", 0, 0, 0.2655], ["S", "18h", 0.1585, 0.8415, 0.0653]], "relaxed_in": "r²SCAN+rVV10", "before_relaxation": {"source": "a calculated one from the Alexandria database", "space_group": "R-3m", "cell": {"a": 7.939, "c": 22.515}, "sites": [["K", "9d", 0.5, 0, 0.5], ["Y", "9e", 0.5, 0, 0], ["Zr", "3a", 0, 0, 0], ["S", "6c", 0, 0, 0.2662], ["S", "18h", 0.1585, 0.8415, 0.0645]]}}, "values": {"formation_energy_eV_per_atom": -2.125, "energy_above_hull_meV_per_atom": 0, "cohesive_energy_eV_per_atom": 5.22, "band_gap_eV": 2.2, "gap_is_direct": true, "least_direct_gap_eV": 2.2, "density_g_per_cm3": 3.06, "volume_Å3_per_atom": 26.47, "magnetic_order": "none", "dimensions_of_bonding": 3, "is_polar": false, "nearest_neighbours_Å": {"Zr–S": 2.6, "Y–S": 2.73, "K–S": 3.16}, "neighbours": {"K": "6 S at 3.16 Å [KS₆ octahedron, angles 73 to 107°]", "Y": "6 S (2 at 2.73 and 4 at 2.74 Å) [YS₆ octahedron, angles 82 to 98°]", "Zr": "6 S at 2.60 Å [ZrS₆ octahedron]", "S1": "3 Y at 2.73 Å and 3 K at 3.16 Å", "S2": "1 Zr at 2.60 Å, 2 Y at 2.74 Å and 2 K at 3.16 Å"}, "shortest_distances_of_other_pairs_Å": {"K–K": 3.94, "Y–Y": 3.94, "Y–Zr": 3.94}, "lowest_mixture_of_other_formulas": [{"formula": "K2Y2ZrS6", "space_group": "C2/m", "share_of_atoms": 0.733, "formation_energy_eV_per_atom": -2.096, "structure_is_from": "Alexandria"}, {"formula": "KYS2", "space_group": "R-3m", "share_of_atoms": 0.267, "formation_energy_eV_per_atom": -2.206, "structure_is_from": "the Materials Project"}], "energy_above_that_mixture_meV_per_atom": 0}, "notes_on_the_results": {"notes": ["Through its 6 S, Y shares edges with 4 Y and 2 Zr. Through its 6 S, Zr shares edges with 6 Y. That count leaves out K.", "The relaxed crystal is itself among the listed phases, one from Alexandria.", "No moments survive from a start with parallel spins.", "The band gap is direct, at Γ."], "on_the_method": {"known_error": "On compounds with a large volume per atom in our tests, it missed measured formation enthalpies by 0.06 eV per atom and volumes by 1.7% on average. Its competing phases and elements may have used any of our builds. Put on one zero, their energies agreed within 0.13 meV per atom in nine of ten, but about one magnetic run in fifty ended in another state."}}, "run_times": {"relaxation_and_ground_state": ["The learned potential PET-MAD, first guess at the structure, which DFT may not use (15 atoms): 12 s on 4 vCPUs (AMD EPYC).", "r²SCAN+rVV10 single point, 2 runs (15 atoms): 10 s (25 k-points, spin-polarised) and 11 s (100 k-points) on 4 vCPUs (AMD EPYC).", "r²SCAN+rVV10 relaxation (15 atoms, 25 k-points, 5 steps): 11 s on 4 vCPUs (AMD EPYC).", "r²SCAN+rVV10 single point with band energies (15 atoms, 25 k-points, bands at 38 k-points): 4 s on 16 vCPUs (AMD EPYC).", "r²SCAN+rVV10 single point with band energies (15 atoms, 25 k-points, bands at 3 k-points): 6 s on 4 vCPUs (AMD EPYC).", "Together these used 4.4 vCPU-minutes."]}}